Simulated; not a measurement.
{"formula": "LiCuO", "space_group": "I4/mmm", "property": "point defect", "of": {"defect": "Li vacancy"}, "method": {"name": "HSE06 supercell at one k-point, with the atoms held where r²SCAN left them after a search in PBEsol, and corrected for its size", "program": "VASP 6.6.1, with our DFT code for the band gap and the permittivities, and pydefect 0.10.1 for the correction"}, "notes": ["Charges from +1 to −1 were calculated, in a supercell of 96 atoms whose images lie 11.4 Å apart. There, at one mean-value k-point, away from Γ, VASP relaxed seven defect structures with PBEsol, and then, with r²SCAN, the best at each charge that the defect held. A relaxation stops, often at its first step in the second functional, once it is predicted to gain under 4 meV more in the first or 8 meV in the second, and that gain is counted. One that runs out of steps may have up to 50 meV left. The size correction (after Kumagai and Oba) uses a static permittivity of 6.4 to 8.6 by axis.", "The remaining notes are on the crystal's structure and ground state.", "r²SCAN puts Cu's and Ag's filled d levels too high, so such a compound's gap is typically 0.8 to 1.5 eV too narrow, and can close."], "caution": "Some of these results are doubtful; see the notes after them.", "values": {"host_band_gap_eV": 2.29, "stable_charges": [0, -1], "transition_levels": [{"charges": "0/-1", "above_valence_band_eV": null, "below_conduction_band_eV": null}]}, "structure": {"cell": {"a": 8.394, "c": 3.824}, "sites": [["Li", "8i", 0.3518, 0, 0], ["Cu", "8h", 0.3412, 0.3412, 0], ["O", "8j", 0.1904, 0.5, 0]], "relaxed_in": "r²SCAN", "starting_structure": "a measured one from the Crystallography Open Database"}, "ground_state": {"method": "r²SCAN", "program": "our DFT code", "energy_above_hull_meV_per_atom": 0, "magnetic_order": "none"}, "notes_on_the_results": {"notes": ["VASP then ran HSE06 on two of the defect's structures and on the perfect cell, with the atoms held. Those are the states that were stable in r²SCAN or might become so, and the hybrid hasn't tested any other charge. The valence-band top is the perfect cell's highest level, moved by r²SCAN's step from its k-point to the true top, and the gap of 2.3 eV is HSE06's by our DFT code.", "A carrier is widely spread in the hybrid. In so small a cell its exchange with itself and the size correction then make its level too deep, so that isn't settled. In our tests such acceptors came out 0.15 to 0.35 eV deeper than measured.", "As the Fermi level rises through the gap, the defect's charge goes from 0 to −1. (0/−1) isn't settled, and came out 0.39 eV above the valence-band top and 1.90 eV below the conduction-band bottom. No positive state was found to be stable in the gap.", "Counting from the valence-band top, the study from r²SCAN's energies, in the same gap, has (0/−1) at 0.21 eV.", "At a charge of −1, its 4 nearest O (at first 1.94 to 2.03 Å away) move about 0.1 Å outwards. At a charge of 0, with one unpaired electron, its 4 nearest O (at first 1.94 to 2.03 Å away) move about 0.1 Å outwards.", "At a charge of 0 a carrier has a wide orbital, which in so small a cell gains up to 0.12 eV too much by exchange with itself, so it may be bound that much less."], "on_the_method": {"known_error": "This sort of defect wasn't checked systematically, but donors' levels deeper than 0.1 eV were 0.3 eV from measured ones on average, and anion vacancies' 0.5 eV."}}, "run_times": {"this_property": ["Our DFT code, r²SCAN single point (12 atoms, 81 k-points): 9 s on 4 vCPUs (AMD EPYC).", "Our DFT code, HSE06 single point with band energies (12 atoms, 192 k-points, bands at 2 k-points): 51 s on 16 vCPUs (AMD EPYC).", "Our DFT code, r²SCAN single point with band energies (12 atoms, 192 k-points, bands at 4 k-points): 8 s on 4 vCPUs (AMD EPYC).", "Our DFT code, r²SCAN DFPT Γ-point phonons, permittivity and Born charges with their ground state (12 atoms, 160 k-points, further k-points of its own for the field's response): 24 s on 16 vCPUs (AMD EPYC).", "pydefect, finite-size charge corrections, 8 runs: 2 to 4 s each on 4 vCPUs (AMD EPYC), summing to 24 s.", "Its runs, timed or not, include those on the perfect crystal, and the semilocal search for the defect's structures."]}}